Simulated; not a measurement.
{"formula": "LiTi2O4", "space_group": "C2/m", "property": "a calculation that gave no result", "of": {"calculation": "magnetocrystalline anisotropy", "settings": {"functional": "r2SCAN", "self-consistent": false}}, "method": {"name": "magnetocrystalline anisotropy, for the crystal as relaxed in r²SCAN+U (U = 1.4 eV on Ti)", "program": "dft"}, "notes": ["The remaining notes are on the crystal's structure and ground state.", "r²SCAN+U can choose the wrong magnetic order, or give one to a crystal that really has none.", "A U can give moments to a compound with one d electron that really has none, as it does the metal SrVO₃, and VO₂, whose ions really pair."], "caution": "The crystal's structure or ground state is in some doubt; see the notes after the results.", "structure": {"cell": {"a": 12.029, "b": 4.004, "c": 6.531, "beta": 106.14}, "sites": [["Li", "4i", 0.0609, 0, 0.3549], ["Ti", "4i", 0.2877, 0, 0.7138], ["Ti", "4i", 0.3912, 0, 0.2906], ["O", "4i", 0.1118, 0, 0.6736], ["O", "4i", 0.234, 0, 0.3528], ["O", "4i", 0.352, 0, 1.004], ["O", "4i", 0.4423, 0, 0.6419]], "relaxed_in": "r²SCAN+U (U = 1.4 eV on Ti)", "starting_structure": "a calculated one from the Materials Project"}, "ground_state": {"method": "r²SCAN+U", "program": "dft", "energy_above_hull_meV_per_atom": 39, "magnetic_order": "antiferromagnetic"}, "notes_on_the_results": {"notes": ["The anisotropy is not settled, since second variation couldn't be solved, and self-consistent runs alone aren't made for an order of so low a symmetry. The finest k-mesh has 64 points, with a smearing of 0.05 eV.", "The remaining notes are on the crystal's structure and ground state.", "Another structure of this formula, one from the Materials Project in space group Imma, lies 39 meV per atom below the crystal."]}, "run_times": {"this_calculation": ["r²SCAN single point with force-theorem magnetic anisotropy, stopped by an error (28 atoms, 64 k-points, spin-polarised): 86 s on 16 vCPUs (AMD EPYC).", "r²SCAN single point, 2 runs (28 atoms, 64 k-points, spin-polarised): 30 to 32 s each on 16 vCPUs (AMD EPYC).", "pymatgen, Ewald sums of magnetic dipoles: 1 s on 4 vCPUs (AMD EPYC).", "Together these used 40 vCPU-minutes."]}}